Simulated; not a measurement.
{"formula": "AgSeO4", "space_group": "C2/c", "property": "band gap and magnetic moments under pressure", "method": {"name": "r²SCAN, from cells of slightly less and more volume with the shape and atoms relaxed, at 0 K", "program": "dft", "known_error": "In our tests of r²SCAN on nine mostly stiff crystals without moments, the gap's dE/d ln V was on average 1.0 eV from the measured one and its dE/dP 7 meV per GPa, though a soft crystal's error per GPa can be many times that, and those tests say nothing of a magnet's slopes."}, "notes": ["The remaining notes are on the crystal's structure and ground state.", "r²SCAN can choose the wrong magnetic order, or give one to a crystal that really has none."], "caution": "Some of these results are doubtful; see the notes after them.", "values": {"gap_slope_with_pressure_meV_per_GPa": 20.9, "gap_slope_with_log_volume_eV": -0.34, "least_direct_gap_slope_with_log_volume_eV": -0.71, "log_moment_slope_with_log_volume": 0.04, "hydrostatic_bulk_modulus_GPa": 16.4}, "structure": {"cell": {"a": 8.368, "b": 5.424, "c": 8.228, "beta": 95.35}, "sites": [["Ag", "4c", 0.25, 0.25, 0], ["Se", "4e", 0, 0.0831, 0.25], ["O", "8f", 0.0139, 0.2545, 0.0853], ["O", "8f", 0.1657, 0.0849, 0.7722]], "relaxed_in": "r²SCAN", "starting_structure": "a calculated one, made by putting other elements into a structure from the Materials Project or the Crystallography Open Database and relaxing it with the learned potential PET-OMat"}, "ground_state": {"method": "r²SCAN", "program": "dft", "energy_above_hull_meV_per_atom": 19, "band_gap_eV": 0.6, "magnetic_order": "ferromagnetic"}, "notes_on_the_results": {"notes": ["With 2% less and more volume (steps of 0.02 in ln V), and the shape and atoms relaxed, in the same magnetic order, the pressure changes by +0.35 and −0.30 GPa, which is a bulk modulus of 16.4 GPa. Each 1% of volume changes a by 0.02%, b by 1.08% and c by −0.08%, and the angles too.", "The r²SCAN gap changes by +7 meV when squeezed and by −6 meV when stretched, so dE/d ln V is −0.34 eV and dE/dP is 20.9 meV per GPa.", "The least direct gap changes by +13 meV when squeezed and by −16 meV when stretched, so its dE/d ln V is −0.71 eV and its dE/dP is 43.6 meV per GPa.", "The integral of the spin density's size, which is 0.19 μB per atom, changes by −0.08% when squeezed and by +0.08% when stretched, so d ln m/d ln V is 0.04. The net moment doesn't change.", "A slope of under 1 eV in the volume is within the method's error, so even its sign is unsure.", "The remaining notes are on the crystal's structure and ground state.", "The crystal's relaxation moved far from the starting structure.", "Without a U, the gap in r²SCAN of a compound with moments on an open d shell can be several times too narrow."]}, "run_times": {"this_property": ["r²SCAN relaxation in a fixed cell, 7 runs (12 atoms, 243 k-points, spin-polarised): from 17 s (2 steps) to 29 s (5 steps) on 16 vCPUs (AMD EPYC), summing to 2.8 min.", "r²SCAN single point with band energies, 3 runs (12 atoms, 243 k-points, bands at 57 k-points, spin-polarised): 13 to 17 s each on 16 vCPUs (AMD EPYC), summing to 45 s.", "Together these used 56 vCPU-minutes."]}}